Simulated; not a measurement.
{"guest": "F", "face": "CoSi(100)", "about": "F on the face and between the atoms under it. That bears on whether it gathers at the face of a growing film of CoSi, or is buried in it. The face was cut from the crystal with a = 4.42 Å, with Co and Si outermost. In r²SCAN+rVV10 a thinner clean slab has a lower magnetic state, which isn't used.", "coverage": "4 F atoms in the cell, or 5.1 on each nm². One goes under the face while the others stay on their sites.", "method": "Plane-wave PAW DFT in VASP 6.6.1, with its usual datasets at 450 eV. rev-vdW-DF2 made the structures, from the proposals of the learned potential PET-MAD. RPBE, BEEF-vdW and r²SCAN+rVV10 are single points on those, with all lengths scaled to each one's own lattice. The face is an ideal one, in a small cell with no other defect, and energies are electronic unless they say otherwise. The slab is Co40Si40, 9.7 Å thick with its lowest 24 atoms held, in a cell of 0.78 nm² by 23.3 Å. Its k-mesh is 3×3 for structures and 4×4 shifted for energies, which are extrapolated from a Gaussian smearing of 0.2 eV, and have a dipole correction. The slab's runs have no spin, and each state was tested for a magnet from one start in rev-vdW-DF2. Against rev-vdW-DF2's, lengths are +0.9% in RPBE, +0.3% in BEEF-vdW, -0.9% in r²SCAN+rVV10. A depth is measured from the surface that a ball of radius 4 Å traces as it rolls over the film's nuclei. An atom is on the face where that is negative, shallow down to 2.15 Å, and deep from there to 4.3 Å.", "search": "PET-MAD relaxed 64 layers on the lone atom's sites, and DFT 1 of them. The layer is the lowest whose atoms all stay apart and on the face. The atom that goes under is PET-MAD's most weakly bound, among those whose removal moves no other by over 0.9 Å, if there are any. PET-MAD relaxed 480 starts of that atom, on the face and under it, and found 81 minima that leave the other atoms on their sites. DFT relaxed the lowest few of each zone, and also started in up to three shallow holes where PET-MAD has no minimum. A zone's state is the lowest that ended there. Any structure in which whole planes of the film had slid was set aside, even if lower, since these values are for the unfaulted film. PET-MAD then tried 96 bands between near minima, and 48 pushes of the atom. A top is the highest saddle that DFT converged on the lowest route that was found between two states, and was followed down on both sides. A route may begin at any site on the face whose depth is less than −0.8 Å, since moves along the face are taken to be easier. A lower state or route may exist, and a hop this near the face needn't have the bulk's barrier. Last, as a test, each buried state with a film atom over 0.6 Å off its clean site was shaken at random, by about 0.08 Å an atom, and relaxed again. One such shake can miss an unstable state.", "known_errors": ["Our check against measurements, mostly quoted ones, had only lone atoms in pure metals, with no halogen and only two on a lattice site. It added the interstitials' zero-point energies. For the deepest H's energy against the enthalpy of solution in the bulk, in 14 cases (H), rev-vdW-DF2 was off by a mean 0.11 eV (24% of their mean size), and by 21% in the changes between them, which met our mark. The first figure is 42% in RPBE, 52% in BEEF-vdW and 23% in r²SCAN+rVV10. For the face's state against the deepest, beside the enthalpy of segregation, in 15 cases (C, S, Si and H), rev-vdW-DF2 was off by a mean 0.29 eV (23% of their mean size), and by 56% in the changes between them, which missed our mark. The first figure is 25% in RPBE, 25% in BEEF-vdW and 30% in r²SCAN+rVV10. Those on a lattice site were off by 0.70 eV (50%) and 0.75 eV (79%), against measurements that we had marked beforehand as weak.", "For the barriers against measured ones, most of which are of diffusion in the bulk and were set beside the inner hop's, in 15 cases (C, H, N and O), rev-vdW-DF2 was off by a mean 0.24 eV (18% of their mean size), and by 34% in the changes between them, which missed our mark. The first figure is 17% in RPBE, 19% in BEEF-vdW and 19% in r²SCAN+rVV10.", "In random samples, the differences between a case's states and tops moved by a mean 0.01 eV (1% of their mean size) and at most 0.10 eV, in 174 cases, with two more k-points each way in rev-vdW-DF2. Lone atoms' formation energies then moved by a mean 0.01 eV (1% of their mean size) and at most 0.14 eV, in 171 cases. The Bader charges' grid wasn't tested.", "Our DFT code, a second code with its own datasets, differed on the energies between states and tops by a mean 0.02 eV (1% of their mean size) and at most 0.14 eV, in 122 cases, and in r²SCAN+rVV10 by a mean 0.02 eV (1% of their mean size) and at most 0.15 eV, in 122 cases. It didn't repeat the formation energies.", "On lattice sites, a larger slab moved those differences in rev-vdW-DF2 by a mean 0.11 eV (13% of their mean size) and at most 0.53 eV, in 18 cases, and the formation energies by a mean 0.09 eV (5% of their mean size) and at most 0.59 eV, in 20 cases.", "Between the atoms, a larger slab moved those differences in rev-vdW-DF2 by a mean 0.08 eV (4% of their mean size) and at most 0.37 eV, in 9 cases, and the formation energies by a mean 0.05 eV (4% of their mean size) and at most 0.20 eV, in 9 cases.", "With three times the starts, on the same potential, 1 of 119 states and 1 of 15 tops were new or over 0.05 eV lower."], "states": {"on the face": {"mean_formation_energy_eV": {"from": "HF less ½ H2, in the gas", "rev-vdW-DF2": -1.1, "RPBE": -0.91, "BEEF-vdW": -1.09, "r²SCAN+rVV10": -1.22, "range": "0.31 eV, 29% of their mean size", "signs": "agree"}, "in_rev-vdW-DF2": {"depth_Å": -1.65, "height_over_the_clean_face's_outermost_atoms_Å": 1.74, "nearest_neighbours_Å": {"Si": [1.65]}, "nearest_other_guest_Å": 4.42, "bader_charge_e": -0.83, "largest_move_of_a_film_atom_Å": 0.16, "strain_energy_of_the_film_without_its_guests_on_the_structures_mesh_eV": 0.49, "wavenumbers_cm-1": "61 117 590", "it_and_its_neighbours_Å": "F 0.00 0.00 1.74; Si -0.33 0.23 0.14; F -4.42 0.00 1.74; F -4.42 -4.42 1.74; F 0.00 4.42 1.74"}}, "shallow": {"energy_over_that_on_the_face_eV": {"rev-vdW-DF2": 4.46, "RPBE": 4.85, "BEEF-vdW": 4.76, "r²SCAN+rVV10": 4.88, "range": "0.42 eV, 9% of their mean size", "signs": "agree"}, "in_rev-vdW-DF2": {"depth_Å": 0.86, "height_over_the_clean_face's_outermost_atoms_Å": -1.17, "nearest_neighbours_Å": {"Si": [1.83], "Co": [1.94, 2.04]}, "nearest_other_guest_Å": 4.0, "bader_charge_e": -0.86, "largest_move_of_a_film_atom_Å": 1.01, "strain_energy_of_the_film_without_its_guests_on_the_structures_mesh_eV": 2.26, "wavenumbers_cm-1": "235 364 395", "it_and_its_neighbours_Å": "F 0.00 0.00 -1.17; Si -0.18 1.09 0.29; Co 0.50 -1.77 -0.57; Co -0.23 -0.22 -3.18; F -1.66 -1.78 2.00; F -1.49 3.08 1.89; F 3.13 2.71 1.75"}}, "deep": {"energy_over_that_on_the_face_eV": {"rev-vdW-DF2": 5.37, "RPBE": 5.69, "BEEF-vdW": 5.66, "r²SCAN+rVV10": 5.85, "range": "0.48 eV, 9% of their mean size", "signs": "agree"}, "in_rev-vdW-DF2": {"depth_Å": 3.03, "height_over_the_clean_face's_outermost_atoms_Å": -3.53, "nearest_neighbours_Å": {"Si": [1.76], "Co": [1.93, 2.0]}, "nearest_other_guest_Å": 5.98, "bader_charge_e": -0.89, "largest_move_of_a_film_atom_Å": 0.92, "strain_energy_of_the_film_without_its_guests_on_the_structures_mesh_eV": 2.53, "wavenumbers_cm-1": "209 348 491", "it_and_its_neighbours_Å": "F 0.00 0.00 -3.53; Si 0.13 -1.11 -2.17; Co 0.28 0.26 -5.43; Co -0.85 1.68 -2.84; F 2.61 0.08 1.84; F 2.51 -4.12 1.83; F -1.99 -4.41 1.88"}}}, "barriers": {"rates": "By transition-state theory for one atom, at kT/h over the highest in free energy of the top and the two states, with no tunnelling or count of equivalent paths. Only that atom vibrates, harmonically and as in rev-vdW-DF2, with modes under 50 cm⁻¹ raised to that. At a top it has the two modes across its own motion.", "°C": [200, 300, 400], "from the face to the shallow state": {"route": "PET-MAD's route has 1 saddle.", "inward": {"barrier_eV": {"rev-vdW-DF2": 4.51, "RPBE": 4.9, "BEEF-vdW": 4.8, "r²SCAN+rVV10": 4.96, "range": "0.45 eV, 9% of their mean size"}, "rev-vdW-DF2_zero_point_change_to_the_top_eV": 0.0, "rev-vdW-DF2_prefactor_at_300_°C_per_s": "9.9e+11", "log10_rate_constant_per_s": {"rev-vdW-DF2": [-36.1, -27.7, -21.8], "RPBE": [-40.2, -31.1, -24.7], "BEEF-vdW": [-39.0, -30.1, -23.9], "r²SCAN+rVV10": [-40.8, -31.6, -25.1], "range": [4.7, 3.9, 3.3]}}, "outward": {"barrier_eV": {"rev-vdW-DF2": 0.06, "RPBE": 0.05, "BEEF-vdW": 0.03, "r²SCAN+rVV10": 0.08, "range": "0.05 eV, of values near zero"}, "rev-vdW-DF2_zero_point_change_to_the_top_eV": -0.02, "rev-vdW-DF2_prefactor_at_300_°C_per_s": "5.9e+12", "log10_rate_constant_per_s": {"rev-vdW-DF2": [12.3, 12.4, 12.5], "RPBE": [12.4, 12.5, 12.6], "BEEF-vdW": [12.6, 12.6, 12.7], "r²SCAN+rVV10": [12.0, 12.2, 12.3], "range": [0.6, 0.4, 0.4]}}, "top_in_rev-vdW-DF2": {"depth_Å": 0.82, "height_over_the_clean_face's_outermost_atoms_Å": -1.04, "nearest_neighbours_Å": {"Si": [1.81], "Co": [1.93, 2.14]}, "nearest_other_guest_Å": 3.93, "bader_charge_e": -0.87, "largest_move_of_a_film_atom_Å": 1.14, "strain_energy_of_the_film_without_its_guests_on_the_structures_mesh_eV": 2.25, "wavenumbers_cm-1": "304 406", "it_and_its_neighbours_Å": "F 0.00 0.00 -1.04; Si 0.06 1.07 0.42; Co 0.89 -1.69 -0.76; Co -0.03 -0.26 -3.17; F -1.52 -1.83 2.09; F -1.28 3.13 1.85; F 3.35 2.65 1.75"}, "minima_on_its_two_sides_in_rev-vdW-DF2": {"outer": {"is": "with a further guest on another site", "depth_Å": -1.5, "eV_against_the_top_on_the_structures_mesh": -3.84}, "inner": {"is": "shallow", "depth_Å": 0.85, "eV_against_the_top_on_the_structures_mesh": -0.05}}}, "from the shallow state to the deep state": {"route": "PET-MAD's route has 12 saddles, of which DFT tried the highest 2. DFT tried the tops of 3 routes.", "inward": {"no_single_barrier_or_rate": "On PET-MAD the route passes a minimum 4.0 eV under this state, at a depth of -1.5 Å, from which it has to climb 5.5 eV. If it is that deep, it would hold the atom, and the top's height wouldn't give the time that this way takes.", "top_over_this_state_eV": {"rev-vdW-DF2": 1.44, "RPBE": 1.31, "BEEF-vdW": 1.4, "r²SCAN+rVV10": 1.71, "range": "0.40 eV, 27% of their mean size"}}, "outward": {"no_single_barrier_or_rate": "On PET-MAD the route passes a minimum 4.7 eV under this state, at a depth of -1.5 Å, from which it has to climb 4.1 eV. If it is that deep, it would hold the atom, and the top's height wouldn't give the time that this way takes.", "top_over_this_state_eV": {"rev-vdW-DF2": 0.52, "RPBE": 0.48, "BEEF-vdW": 0.5, "r²SCAN+rVV10": 0.74, "range": "0.26 eV, 46% of their mean size"}}, "top_in_rev-vdW-DF2": {"depth_Å": 3.13, "height_over_the_clean_face's_outermost_atoms_Å": -3.57, "nearest_neighbours_Å": {"Si": [1.75], "Co": [2.08, 2.19]}, "nearest_other_guest_Å": 6.13, "bader_charge_e": -0.91, "largest_move_of_a_film_atom_Å": 1.16, "strain_energy_of_the_film_without_its_guests_on_the_structures_mesh_eV": 3.2, "wavenumbers_cm-1": "279 360", "it_and_its_neighbours_Å": "F 0.00 0.00 -3.57; Si 0.10 0.42 -1.87; Co 0.14 1.07 -5.34; Co 1.50 -1.33 -4.45; F 2.56 0.97 1.92; F 2.34 -3.31 1.76; F -2.08 -3.58 1.90"}, "minima_on_its_two_sides_in_rev-vdW-DF2": {"outer": {"is": "with one of the film's atoms moved by over 1.5 Å", "depth_Å": 2.37, "eV_against_the_top_on_the_structures_mesh": -0.48}, "inner": {"is": "deep", "depth_Å": 3.03, "eV_against_the_top_on_the_structures_mesh": -0.5}}}}, "doubts": ["Some of these results are doubtful; see the notes after them."], "notes_on_the_results": {"doubts": ["The clean slab may be a magnet, as its test with spin gave no usable energy.", "The deep state isn't the lowest that was found. A structure with one of the film's atoms moved by over 1.5 Å lies 0.61 eV lower, in rev-vdW-DF2 on the structures' mesh, and such structures weren't sought for themselves."]}, "run_times": ["rev-vdW-DF2 single points on a crystal at several volumes in VASP (8 atoms): 525 s on 16 vCPUs (AMD EPYC).", "RPBE single points on a crystal at several volumes in VASP (8 atoms): 93 s on 16 vCPUs (AMD EPYC).", "BEEF-vdW single points on a crystal at several volumes in VASP (8 atoms): 598 s on 16 vCPUs (AMD EPYC).", "r²SCAN+rVV10 single points on a crystal at several volumes in VASP (8 atoms): 354 s on 16 vCPUs (AMD EPYC).", "a search with the learned potential PET-MAD, 9 runs (80 to 84 atoms): 17 to 9,531 s each on 16 vCPUs (AMD EPYC, Intel Xeon).", "rev-vdW-DF2 relaxation of a slab in VASP, with the learned potential PET-MAD choosing the steps, 21 runs (80 to 84 atoms): 663 to 5,584 s each on 16 vCPUs (AMD EPYC, Intel Xeon).", "rev-vdW-DF2 single point on a slab in VASP, with Bader's charges by critic2, 8 runs (80 to 84 atoms): 646 to 1,138 s each on 16 vCPUs (AMD EPYC, Intel Xeon).", "RPBE, BEEF-vdW and r²SCAN+rVV10 single points on a slab in VASP, 6 runs (80 to 84 atoms): 2,099 to 5,720 s each on 16 vCPUs (AMD EPYC).", "rev-vdW-DF2 test for spin in VASP (80 atoms): 7,568 s on 16 vCPUs (AMD EPYC).", "rev-vdW-DF2 test for spin, force constants of a guest, and single point without it in VASP, 5 runs (84 atoms): 4,301 to 13,906 s each on 16 vCPUs (AMD EPYC).", "rev-vdW-DF2 search for a saddle in VASP, with the learned potential PET-MAD choosing the steps, 6 runs (84 atoms): 1,752 to 3,558 s each on 16 vCPUs (AMD EPYC, Intel Xeon).", "rev-vdW-DF2 relaxations from a saddle's two sides in VASP, with the learned potential PET-MAD choosing the steps, 2 runs (84 atoms): 5,211 to 5,449 s each on 16 vCPUs (AMD EPYC, Intel Xeon).", "rev-vdW-DF2 band between two minima in VASP, with the learned potential PET-MAD choosing the steps (84 atoms): 28,664 s on 32 vCPUs (AMD EPYC).", "rev-vdW-DF2 relaxation of a molecule, and its single points in four functionals, in VASP, 2 runs (2 atoms): 132 to 278 s each on 16 vCPUs (AMD EPYC, Intel Xeon)."]}